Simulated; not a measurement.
{"film": "amorphous In–Ga–Zn oxide (In:Ga:Zn = 4:1:1)", "defect": "one added H", "method": "Plane-wave PAW DFT in VASP 6.6.1, with the potentials In_d, Ga_d_GW, Zn, O and H, at 450 eV, in a periodic amorphous cell of about 72 metal atoms, made self-consistent at the one k-point (¼, ¼, ¼). Each run begins with a rough one in PBEsol, which in a charged cell gives a BRMIX warning, as it starts from neutral atoms. Every run is a single point at a structure that r²SCAN relaxed in our DFT code, in a cell that a learned potential had quenched. A defect's structure is a minimum from a search about one site. It needn't be the lowest there, nor its charge the stable one. The cell has one defect for about 100 O, and a uniform background cancels any charge. Its O are matched to the perfect film's by the least movement, which also names any vacant site, and a distance from the defect is from the nearest of that site and its H. r²SCAN and LAK are meta-GGAs, and HSE06 is a screened hybrid. A quadrupole coupling, as NMR sees it, is C_Q = eQV_zz/h, where V_zz is the largest principal value in size of the electric field gradient at the nucleus, with the atoms at rest and no spin. η is that tensor's asymmetry, from 0 to 1, and near 1 the sign of C_Q means little. Q is 2.85783 for ²H, −25.58 for ¹⁷O, 772 for ¹¹⁵In, 107 for ⁷¹Ga and 122 for ⁶⁷Zn, in mb (Pyykkö, Mol. Phys. 116, 1328, 2018), the last good to 8%. The cores are frozen, so their polarisation is left out. The atoms described are any H, any hydroxyl's O, the nearest metal to any H on metal and, where electrons are trapped, the nearby metal or pair of metals whose spheres gain most s electrons in r²SCAN. Beside an H, those must also match the metals that hold the electrons in our DFT code. If that leaves no O or no metal, the most changed one is added, which is that within 4 Å whose 1s level the defect moves most, up or down. In, Ga and Zn count as bonded to O within 2.65, 2.35 and 2.5 Å, and to H within 2.45, 2.2 and 2.25, and H to O within 1.3.", "film's_making": "The film is modelled by 7 cubic, periodic and stoichiometric cells of 174 atoms, with no surface and no hydrogen of their own. A learned potential cooled each from a melt, at 10 K/ps from 1,900 to 700 K, at no pressure. 1 more of this film's cells was dropped for beginning to crystallise. r²SCAN relaxed the cells to zero pressure, though a cube keeps a shear stress of about 1 GPa, and aged them: it put a vacancy (neutral, and +2) or a proton at each O, or a hydride beside each metal atom, relaxed, undid that and relaxed again, and kept any form that was over 0.04 eV lower with no O–O or metal–metal bond. A wider search can still find lower ones. A sputtered or ALD film isn't made so, and its structure may differ.", "known_errors": "Against PySCF's r²SCAN with all electrons in 11 small molecules, the gradients at In, Ga and Zn were on average 10 to 12% too small with the usual potentials, and 2 to 4% with semicore ones, which free the next s and p shells. With either they were about 4% too small at O, and 3% too large at H. In four cells of amorphous InGaZnO₄, semicore potentials raised In's by 10%, Ga's by 9% and Zn's by 4%. No value here is corrected for that. In five defects' cells with the usual potentials, a cutoff of 600 eV or four k-points moved an element's in r²SCAN by under 1% on average. No larger cell was tried, and no second code has repeated a film.", "lab_check": "Against seven measured couplings of Zn, Ga and O in crystalline oxides and hydroxides, r²SCAN's median miss was 20%, which misses our bar of 15%, LAK's 20% and HSE06's 18%. r²SCAN's were 20 to 26% too small at three Ga, 43% at the one Zn, and up to 17% too large at three O. With semicore potentials, which we tried afterwards, its median miss was 18%. We found none at In or H, or in a film.", "series": "Quadrupole couplings: added H atoms in amorphous In–Ga–Zn oxide (In:Ga:Zn = 4:1:1)", "cell": {"name": "cell 2, site 167", "atoms_with_no_defect": "In48 Ga12 Zn12 O102", "side_Å": 13.23, "film's_density_g/cm³": 6.37}, "charge": "−1", "hydrogen_is": "a hydroxyl", "atoms_within_4_Å_of_the_defect_or_described_below,_by_their_numbers_in_this_cell,_xyz_in_Å": "H 174: 0.00 0.00 0.00; O 94: 0.78 0.56 0.15; O 116: -1.21 -1.63 0.35; Ga 58: 1.29 1.21 -1.57; O 160: 0.01 0.28 -2.53; In 33: 0.80 -2.20 1.10; In 7: -1.57 -1.28 -1.83; In 29: 0.45 2.08 1.76; O 95: 1.99 -1.89 -0.59; O 167: -1.15 1.10 2.62; O 155: -0.88 2.98 0.12; In 5: -2.49 -0.35 1.93; O 125: -0.09 -1.65 2.99; O 97: 2.48 -1.31 2.03; In 43: -2.54 2.19 -0.89; O 84: -2.62 0.51 -2.45; O 152: -3.55 0.71 0.27; In 26: 1.62 -1.38 -2.95; O 133: 2.36 2.53 1.16; O 115: -0.14 -2.46 -2.70; O 112: 2.72 0.41 -2.51; O 93: 1.37 2.99 -1.77; In 28: 3.77 -0.55 0.36; In 9: 5.52 1.74 -0.58", "about_this_form": ["A wider search in r²SCAN has since found a lower form at this site and charge.", "Its H is bonded as at charge +1, and metals nearby trap the two further electrons. Except in Ga-rich films with no In, such forms nearly always lie over their site's form at +1 in HSE06, even with the Fermi level at the conduction edge.", "The film doesn't go back once this defect is undone, so its changes include a lasting rearrangement."], "nuclei": [{"nucleus": "²H of atom 174", "is": "a hydroxyl's H", "neighbours_(and_how_many_O_each_metal_has)": "nearest O at 0.969 and 2.06 Å; its O has Ga at 1.91 Å (4 O), In at 2.24 Å (6 O)", "C_Q_MHz": {"r²SCAN": 0.285, "LAK": 0.285, "HSE06": 0.287}, "η": {"r²SCAN": 0.05, "LAK": 0.05, "HSE06": 0.05}}, {"nucleus": "¹⁷O of atom 94", "is": "a hydroxyl's O", "neighbours_(and_how_many_O_each_metal_has)": "Ga at 1.91 Å (4 O), In at 2.24 Å (6 O); H at 0.969 Å", "from_the_defect_Å": 0.97, "in_the_perfect_film": "Ga at 1.85 Å (4 O), In at 2.09 Å (5 O), In at 2.19 Å (6 O)", "moved_from_there_Å": 0.65, "in_the_perfect_film_in_r²SCAN": {"C_Q_MHz": 4.5, "η": 0.65}, "C_Q_MHz": {"r²SCAN": -6.85, "LAK": -7.08, "HSE06": -6.88}, "η": {"r²SCAN": 0.92, "LAK": 0.85, "HSE06": 0.93}}, {"nucleus": "¹¹⁵In of atom 28", "is": "a metal with a share of the trapped electrons", "neighbours": "O at 2.17, 2.24, 2.39 and 2.42 Å; nearest metal In at 3.04 Å", "from_the_defect_Å": 3.83, "in_the_perfect_film": "O at 2.09, 2.17, 2.19, 2.19, 2.21 and 2.44 Å; nearest metal Ga at 3.02 Å", "moved_from_there_Å": 0.71, "s_electrons_gained_in_r²SCAN": 0.17, "in_the_perfect_film_in_r²SCAN": {"C_Q_MHz": 213, "η": 0.89}, "C_Q_MHz": {"r²SCAN": 223, "LAK": 230, "HSE06": 236}, "η": {"r²SCAN": 0.88, "LAK": 0.95, "HSE06": 0.92}}, {"nucleus": "¹¹⁵In of atom 9", "is": "a metal with a share of the trapped electrons", "neighbours": "O at 2.10, 2.15, 2.18 and 2.33 Å; nearest metal In at 3.04 Å", "from_the_defect_Å": 5.82, "in_the_perfect_film": "O at 2.04, 2.12, 2.16, 2.18 and 2.33 Å; nearest metal Zn at 3.13 Å", "moved_from_there_Å": 0.1, "s_electrons_gained_in_r²SCAN": 0.07, "in_the_perfect_film_in_r²SCAN": {"C_Q_MHz": 109, "η": 0.73}, "C_Q_MHz": {"r²SCAN": 277, "LAK": 278, "HSE06": 290}, "η": {"r²SCAN": 0.26, "LAK": 0.3, "HSE06": 0.28}}], "other_atoms_within_4_Å": {"columns": "the atom (and its neighbours), its distance from the defect in Å, C_Q in MHz in the perfect film in r²SCAN, the same here in r²SCAN, LAK and HSE06, and η here in r²SCAN", "rows": ["O 116 (In4) 2.06 -1.97 -2.04 -2.00 -2.12 0.18", "Ga 58 (4 O) 2.37 18.6 -18.2 -18.3 -18.8 1.00", "O 160 (In3Ga) 2.55 1.72 2.42 2.24 2.57 0.18", "In 33 (5 O) 2.59 267 284 280 298 0.62", "In 7 (5 O) 2.73 217 267 263 282 0.68", "In 29 (6 O, was 5 O) 2.76 -176 -290 -290 -309 0.66", "O 95 (In4) 2.80 -2.54 -2.68 -2.58 -2.77 0.43", "O 167 (In2Ga) 3.07 5.26 5.71 5.32 5.97 0.14", "O 155 (In4) 3.11 3.14 2.59 2.47 2.65 0.77", "In 5 (6 O) 3.17 -186 -280 -279 -297 0.31", "O 125 (In3) 3.41 4.41 4.16 3.80 4.44 0.58", "O 97 (In4) 3.46 0.93 -1.21 -1.13 -1.24 0.19", "In 43 (6 O) 3.47 240 199 198 211 0.77", "O 84 (In4) 3.62 -2.60 -2.24 -2.10 -2.35 0.25", "O 152 (In3Ga, was In2Ga) 3.63 4.49 -3.58 -3.47 -3.66 0.92", "In 26 (6 O) 3.64 183 240 238 252 0.24", "O 133 (In2Zn, was In3Zn) 3.65 3.18 2.65 2.53 2.81 0.40", "O 115 (In2Zn) 3.66 3.91 3.92 3.53 4.16 0.89", "O 112 (In2Ga, was In3Ga) 3.72 -1.97 4.84 4.55 5.07 0.64", "O 93 (In2Ga) 3.73 5.38 5.81 5.45 6.04 0.46"]}, "run_times": ["r²SCAN ground state, with core levels and field gradients, in VASP, 2 runs (174 to 175 atoms): 776 to 924 s each on 16 vCPUs (AMD EPYC).", "LAK ground state, with core levels and field gradients, in VASP (175 atoms): 1,034 s on 16 vCPUs (AMD EPYC).", "HSE06 ground state, with core levels and field gradients, in VASP (175 atoms): 3,862 s on 16 vCPUs (AMD EPYC)."]}